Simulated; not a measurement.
{"formula": "AuSnIrS3", "space_group": "Cmcm", "property": "surface energy and work function", "of": {"face": "(0 0 1)", "termination": "half a plane of AuSnS, with S at 2.00 Å beneath it as cut"}, "method": {"name": "r²SCAN on a slab", "program": "dft", "known_error": "In our r²SCAN tests, work functions were 0.2 eV too low on average and up to 0.7 (37 faces of 16 crystals), and five elements' mean surface energies within 21% of measurement; compounds' are untested."}, "notes": ["The surface stress is rough: in our test on one face of a metal, it went from 0.8 to 1.9 N/m with the mesh and the thickness.", "The cut leaves half of one plane on each side, and a face that ends in a whole plane can have very different values.", "The cut breaks 3.6 Au–S (2.48 Å), 3.6 Ir–S (2.35 Å) and 3.6 Sn–S (2.70 Å) bonds per nm², for the two new faces together.", "The slab is bare and stoichiometric. A learned potential (PET-OMat) chose its cut and starting positions, from which r²SCAN relaxed it. A reconstruction may have been missed, and no other thickness was tried.", "The values leave out spin–orbit coupling."], "structure": {"cell": {"a": 3.599, "b": 15.269, "c": 8.995}, "sites": [["Au", "4c", 0, 0.302, 0.25], ["Sn", "4c", 0, 0.6681, 0.25], ["Ir", "4a", 0, 0, 0], ["S", "4c", 0, 0.045, 0.25], ["S", "8f", 0, 0.3985, 0.0276]], "relaxed_in": "r²SCAN", "starting_structure": "a calculated one from the Open Quantum Materials Database", "slab": {"atoms": 48, "thickness_A": 18.0, "surface_cell": {"a": 3.6, "b": 15.27, "gamma": 90.0}}}, "values": {"surface_energy_J_per_m2": 0.54, "work_function_eV": 5.01, "tensile_surface_stress_averaged_over_directions_N_per_m": 0.2, "outer_atoms_move_out_from_slab_middle_A": {"Au": -0.58, "Sn": -0.34, "S": 0.02}}, "ground_state": {"method": "r²SCAN", "program": "dft", "energy_above_hull_meV_per_atom": 84, "magnetic_order": "none"}, "notes_on_the_results": {"notes": ["Another cut of this face gives 0.52 J/m², as the mean of its two sides."]}, "run_times": {"this_property": ["The learned potential PET-OMat, first guess at the structure, which DFT may not use (12 atoms): 12 s on 4 vCPUs (Intel Xeon).", "The learned potential PET-OMat, screening and relaxations of candidate slabs, 3 runs (at most 112 atoms): from 51 s (1 face) to 5.1 min (14 faces) on 16 vCPUs, summing to 7.5 min.", "r²SCAN relaxation in a fixed cell, 4 runs (cell with vacuum): from 27 s (24 atoms, 55 k-points, 6 steps) to 1.7 min (48 atoms, 33 k-points, 9 steps) on 16 vCPUs, summing to 4.2 min.", "r²SCAN single point, 8 runs: from 30 s (12 atoms, 1,008 k-points) to 2.0 min (36 atoms, 64 k-points, cell with vacuum) on 16 vCPUs, summing to 8.8 min.", "Together these used 5.5 vCPU-hours.", "These runs were for 4 cuts of its faces together."]}}